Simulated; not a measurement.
{"formula": "NdOs4P12", "space_group": "Im-3", "property": "surface energy and work function", "of": {"face": "(1 0 0)", "terminations": ["4 P, with 4 Os at 0.87 Å beneath it as cut", "NdP4, with 4 P at 1.16 Å beneath it as cut"]}, "method": {"name": "r²SCAN on a slab", "program": "our DFT code", "known_error": "In our r²SCAN tests, work functions were 0.2 eV too low on average and up to 0.7 (37 faces of 16 crystals), and five elements' mean surface energies within 21% of measurement; compounds' are untested."}, "notes": ["The surface stress is rough: in our test on one face of a metal, it went from 0.8 to 1.9 N/m with the mesh and the thickness.", "The cut breaks 6.1 Nd–Os (3.51 Å), 6.1 Nd–P (3.12 Å), 6.1 Os–P (2.37 Å) and 6.1 P–P (2.32 Å) bonds per nm², for the two new faces together.", "The slab's two sides differ, so its energy and stress are their means, and any pair of numbers is in the order of the terminations.", "The slab is bare and stoichiometric. A learned potential (PET-OMat) chose its cut and starting positions, from which r²SCAN relaxed it, with its middle held. A reconstruction may have been missed, and no other thickness was tried.", "The values leave out spin–orbit coupling.", "The remaining notes are on the crystal's structure and ground state.", "Nd is calculated as trivalent, with its 4f electrons held in the core, so their moment and levels are left out. Its PAW file is pslibrary's, regenerated with an added f projector that was set by agreement with VASP.", "The ground state's values with spin–orbit coupling are our DFT code's without it, plus the changes that VASP finds in r²SCAN, since our DFT code can't add it with our PAW files that hold 4f electrons in the core."], "structure": {"cell": {"a": 8.099}, "sites": [["Nd", "2a", 0, 0, 0], ["Os", "8c", 0.25, 0.25, 0.25], ["P", "24g", 0, 0.1431, 0.357]], "relaxed_in": "r²SCAN", "starting_structure": "a calculated one from the Materials Project", "slab": {"atoms": 51, "thickness_A": 12.1, "surface_cell": {"a": 8.1, "b": 8.1, "gamma": 90.0}}}, "values": {"mean_surface_energy_J_per_m2": 1.43, "work_function_eV": [4.91, 4.47], "mean_tensile_surface_stress_averaged_over_directions_N_per_m": -0.3, "outer_atoms_move_out_from_slab_middle_A": [{"P": {"least": -0.28, "greatest": -0.14}}, {"P": 0.03, "Nd": -0.28}]}, "ground_state": {"method": "r²SCAN", "program": "our DFT code", "energy_above_hull_meV_per_atom": 15, "magnetic_order_without_4f_moments": "none"}, "run_times": {"this_property": ["The learned potential PET-OMat, first guess at the structure, which DFT may not use (17 atoms): 9 s on 4 vCPUs (AMD EPYC).", "The learned potential PET-OMat, screening and relaxations of candidate slabs, 4 runs: from 89 s (at most 112 atoms, 1 face) to 3.6 min (at most 112 atoms, 7 faces) on 16 vCPUs (AMD EPYC), summing to 9.5 min.", "Our DFT code, r²SCAN relaxation in a fixed cell, 5 runs (cell with vacuum): from 35 s (51 atoms, 25 k-points, 6 steps) to 6.8 min (68 atoms, 24 k-points, 11 steps) on 16 vCPUs, summing to 14 min.", "Our DFT code, r²SCAN single point, 9 runs: from 45 s (17 atoms, 768 k-points) to 3.0 min (68 atoms, 40 k-points, cell with vacuum) on 16 vCPUs, summing to 14 min.", "Together these used 10 vCPU-hours.", "These runs were for 5 cuts of its faces together."]}}